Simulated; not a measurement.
{"material": "amorphous As₃₂Sb₃₁Te₃₇", "nominal_atomic_percent": {"As": 32.0, "Sb": 31.0, "Te": 37.0}, "how_its_cells_were_made": "A learned potential (a NEP) cooled 6 melts of about 99 atoms (starting temperature 1200 K) at 0.7 to 2.1 K/ps, under 0.3 GPa, and another, PET-MAD, annealed them. VASP, in r²SCAN+rVV10 without spin, then relaxed each glass's atoms and volume at 0 K. The melts were cooled under a load, which was chosen to bring six trial glasses near their measured densities. So fast a quench leaves more disorder than a real glass has, and the composition may really crystallise or unmix.", "cell": "Number 3 of 6. One cell's values scatter about the glass's.", "atoms_in_the_cell": {"As": 31, "Sb": 31, "Te": 36}, "structure": {"method": "A learned potential's quench, last relaxed in r²SCAN+rVV10 by our DFT code.", "cubic_cell_side_angstrom": 14.624, "positions_angstrom": {"As": [[3.2, 13.14, 10.64], [11.86, 11.21, 7.11], [4.87, 13.99, 6.79], [2.2, 6.14, 1.3], [7.57, 3.37, 13.79], [3.63, 10.73, 12.98], [13.97, 7.21, 3.31], [13.66, 12.82, 7.62], [12.43, 12.82, 4.64], [4.54, 11.19, 0.61], [9.47, 3.1, 8.63], [2.24, 0.36, 9.31], [6.59, 12.55, 0.09], [6.32, 12.66, 8.27], [11.61, 6.45, 3.73], [10.63, 11.71, 3.27], [7.33, 1.84, 8.38], [4.64, 1.71, 4.22], [5.67, 13.32, 10.54], [13.93, 12.67, 10.05], [14.42, 14.22, 1.57], [12.07, 0.11, 3.1], [10.98, 8.58, 4.94], [4.17, 1.3, 8.16], [14.35, 5.68, 1.39], [9.72, 13.98, 3.05], [11.95, 1.91, 4.8], [0.6, 13.0, 12.76], [13.01, 9.22, 7.92], [4.87, 3.23, 2.14], [2.74, 1.7, 11.35]], "Sb": [[8.46, 8.55, 4.05], [9.74, 4.4, 0.35], [1.79, 8.97, 13.81], [2.88, 4.15, 10.22], [1.0, 6.47, 6.95], [4.57, 10.0, 7.48], [2.99, 2.75, 6.16], [10.86, 7.7, 1.42], [0.22, 2.4, 11.98], [8.51, 9.63, 14.42], [12.11, 0.38, 8.1], [8.49, 14.12, 8.95], [4.3, 8.45, 11.69], [13.18, 14.59, 13.76], [9.36, 14.3, 0.41], [6.85, 0.51, 5.35], [8.76, 11.23, 5.15], [12.89, 6.98, 14.1], [0.9, 1.85, 2.59], [12.58, 4.71, 9.36], [6.53, 6.19, 9.0], [13.84, 9.96, 10.53], [6.95, 1.71, 1.22], [9.9, 10.5, 8.82], [6.11, 1.5, 10.79], [10.65, 7.91, 7.54], [2.13, 12.97, 5.47], [1.27, 5.04, 12.44], [5.02, 6.35, 4.88], [9.37, 4.63, 6.4], [5.4, 6.85, 13.87]], "Te": [[11.08, 1.92, 0.84], [12.31, 4.9, 6.56], [2.05, 13.65, 0.19], [5.38, 4.89, 11.37], [13.1, 9.34, 2.02], [9.57, 2.88, 4.2], [7.37, 11.38, 12.46], [0.64, 1.17, 5.45], [8.64, 1.63, 12.15], [9.0, 5.23, 10.11], [6.71, 12.67, 3.79], [0.01, 6.64, 9.63], [2.4, 5.19, 3.79], [14.39, 2.55, 9.11], [8.15, 7.08, 13.2], [2.37, 11.17, 9.08], [11.6, 4.78, 12.85], [3.63, 7.2, 7.74], [14.16, 10.71, 13.56], [11.14, 9.37, 11.12], [0.34, 9.15, 6.2], [0.09, 11.74, 3.85], [6.04, 9.11, 1.24], [5.35, 0.14, 14.12], [11.39, 12.44, 14.29], [2.37, 3.4, 14.48], [6.64, 8.9, 10.19], [9.83, 14.08, 6.52], [3.43, 14.22, 3.14], [3.53, 10.41, 4.89], [7.07, 8.14, 6.46], [11.53, 13.69, 10.57], [6.6, 5.1, 2.63], [13.21, 3.56, 3.11], [2.27, 8.86, 1.94], [5.92, 4.13, 6.41]]}}, "density": {"method": "The volume that VASP's r²SCAN+rVV10 gave after the learned potential's quench.", "known_error": "It was about 4% under the measured density in 32 chalcogenide glasses and films.", "g_per_cm3": 5.68}, "thermal_conductivity": {"method": "Calculated by the harmonic theory of Allen and Feldman, in r²SCAN+rVV10 without spin, by our plane-wave PAW DFT code. That relaxed the cell's atoms again at its volume, to 0.003 eV/Å, and found its force constants by perturbation theory, at 300 eV and Γ. They were interpolated to 4×4×4 wavevectors, with the long-ranged forces of the Born charges. A mode's diffusivity sums its couplings to the others by the heat flux, and we gave that sum's delta function a Gaussian's standard deviation of 0.32 meV, which is four spacings of the lower half of the modes. The modes have Bose–Einstein statistics, and the structure is frozen at every temperature. Anharmonicity, the long free paths of sound waves, any electrons' heat and a film's interfaces are left out.", "known_error": "It usually reads low, and it failed its check on changes. For about 35 chalcogenide glasses and films at room temperature, it gave a median of about 0.75 of the measured value, and 0.6 to 1.15 for eight in ten. Most bulk selenides read about 0.7, as did Ge₂Sb₂Te₅, the best-measured film, while one laboratory's films and two Te-rich glasses mostly read high. It followed the changes among bulk Ge–Ga–Se glasses, but among like tellurides it did worse than assuming none. Other temperatures are unchecked, and many such glasses soften or crystallise below 600 K.", "at_300_k_w_per_m_k": 0.146, "along_x_y_and_z_at_300_k_w_per_m_k": [0.148, 0.152, 0.137], "by_temperature_w_per_m_k": {"100 K": 0.137, "150 K": 0.142, "200 K": 0.144, "250 K": 0.145, "300 K": 0.146, "400 K": 0.146, "500 K": 0.146, "600 K": 0.147}}, "dielectric_response": {"method": "Perturbation theory in r²SCAN+rVV10 by our DFT code, on one shifted k-point, with the ions' part from the harmonic modes at Γ. One soft mode can dominate that part in a cell.", "known_error": "These weren't checked against measurements, and defect levels in a quenched cell's gap can inflate them. In 99 chalcogenide cells the electronic constant was a median 6% above that of a method in VASP, and the static one 9%. In this cell, the program warned that the k-points may be too few for this response.", "electronic_dielectric_constant": 22.0, "static_dielectric_constant": 40.3, "mean_born_charges_e": {"As": 0.05, "Sb": 2.19, "Te": -1.93}}, "notes_on_the_results": {"remarks": ["2 of the 6 melts showed Bragg peaks at first, and ended amorphous only when cooled again, faster."]}, "run_times": ["r²SCAN+rVV10 relaxation, perturbation theory with a field and Allen–Feldman sums in our DFT code (98 atoms): 1,024 s on 16 vCPUs (AMD EPYC)."]}